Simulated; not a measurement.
{"formula": "LaRh3P2", "space_group": "C2/m", "property": "plasma frequency and Fermi velocity", "method": {"name": "r²SCAN", "program": "The DFT code and BoltzTraP2 26.3.1", "known_error": "In our tests on 28 metals, its plasma frequencies missed the measured ones by 13% in the median and were mostly too high, most of all in the magnets Fe and FeSn, at 1.7 and 2.6 times the measured."}, "notes": ["BoltzTraP2 interpolated the bands from 614 irreducible k-points. The sums over the Fermi surface are at 300 K, without spin–orbit coupling. The plasma frequency is Drude's, unscreened. All electrons are taken to have one mean free path λ, which isn't calculated. Correlations that make electrons heavier are left out."], "structure": {"cell": {"a": 16.008, "b": 3.929, "c": 9.744, "beta": 107.51}, "sites": [["La", "2a", 0, 0, 0], ["La", "4i", 0.1543, 0, 0.6961], ["Rh", "2d", 0, 0.5, 0.5], ["Rh", "4i", 0.0466, 0, 0.3311], ["Rh", "4i", 0.2236, 0, 0.3962], ["Rh", "4i", 0.3226, 0, 0.0448], ["Rh", "4i", 0.3682, 0, 0.7902], ["P", "4i", 0.1991, 0, 0.1308], ["P", "4i", 0.362, 0, 0.5522], ["P", "4i", 0.4654, 0, 0.2269]], "relaxed_in": "r²SCAN", "starting_structure": "a calculated one from the Alexandria database"}, "values": {"plasma_frequency_eV": 2.1, "rms_fermi_velocity_1e5_m_per_s": 2.91, "resistivity_times_mean_free_path_1e-16_ohm_m2": 36.3, "lowest_plasma_frequency_eV": 1.37, "highest_plasma_frequency_eV": 2.39, "resistivity_times_mean_free_path_along_best_axis_1e-16_ohm_m2": 27.5, "resistivity_times_mean_free_path_along_worst_axis_1e-16_ohm_m2": 70.7}, "ground_state": {"method": "r²SCAN", "program": "dft", "energy_above_hull_meV_per_atom": 27, "magnetic_order": "none"}, "notes_on_the_results": {"notes": ["The plasma frequency is 2.39 eV at 2° from a, 2.37 along b and 1.37 at 2° from the normal to the ab plane, with a root mean square of 2.10. On their own k-mesh, these sums have 0.32 states per eV and atom at the Fermi level.", "The resistivity times λ is 27.5 × 10⁻¹⁶ Ω m² along b, 31.2 at 3° from a and 70.7 at 3° from the normal to the ab plane, with a harmonic mean of 36.3."]}, "run_times": {"this_property": ["r²SCAN single point with band energies, 5 runs (18 atoms, 180 k-points): from 17 s (bands at 82 k-points) to 62 s (bands at 320 k-points) on 16 vCPUs (AMD EPYC), summing to 3.5 min.", "BoltzTraP2, band interpolation and Boltzmann transport, 3 runs (18 atoms): from 2 s (6 bands, 82 irreducible k-points) to 4 s (7 bands, 614 irreducible k-points) on 4 vCPUs (Intel Xeon), summing to 9 s.", "Together these used 57 vCPU-minutes."]}}